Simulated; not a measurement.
{"formula": "Mg2PdCuGa4", "space_group": "Amm2", "property": "Bader charges", "method": {"name": "r²SCAN, with Bader's analysis of the density", "program": "our DFT code", "known_error": "In our tests on over 100 crystals, our DFT code's and VASP's mean charges of an element differed by 0.01 e in the median, and by about 0.3 e at most, in perchlorates, where our DFT code's match a calculation with all the electrons."}, "notes": ["Sites are numbered by element in the order of the structure's list, and are given only where an element's atoms differ by 0.05 e or more.", "A Bader charge is not an oxidation state: in a salt it's usually smaller, and in an alloy it also counts how the atoms share the space.", "Our own script averages the atoms' charges, and gives any maximum of the density on a bond between two like atoms of a non-metal or metalloid to those atoms.", "Electrons between the atoms, as in an electride, count as an atom's unless the density has a maximum there."], "values": {"mean_charges_e": {"Mg": 1.6, "Pd": -1.43, "Cu": -0.9, "Ga": -0.22}, "charges_of_unlike_sites_e": {"Ga1": -0.19, "Ga2": -0.25}, "mean_basin_volumes_Å3": {"Mg": 6.4, "Pd": 23.5, "Cu": 18.2, "Ga": 19.2}}, "structure": {"cell": {"a": 6.973, "b": 4.051, "c": 9.286}, "sites": [["Mg", "2a", 0, 0, 0], ["Mg", "2b", 0.5, 0, 0.1461], ["Pd", "2a", 0, 0, 0.2884], ["Cu", "2b", 0.5, 0, 0.8596], ["Ga", "4c", 0.2024, 0, 0.7099], ["Ga", "4c", 0.3094, 0, 0.4373]], "relaxed_in": "r²SCAN", "starting_structure": "a calculated one from the Open Quantum Materials Database"}, "ground_state": {"method": "r²SCAN", "program": "our DFT code", "energy_above_hull_meV_per_atom": 0, "magnetic_order": "none"}, "run_times": {"this_property": ["Our DFT code, r²SCAN single point with Bader charges (8 atoms, 800 k-points): 67 s on 4 vCPUs (AMD EPYC)."]}}